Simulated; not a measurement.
{"material": "amorphous SiO₂/largely crystalline HfO₂ with an oxide layer of 75% U and 25% Te", "family": "dipole layers between amorphous silica and largely crystalline hafnia", "design": {"dopant": "Te", "codopant": "U", "share": 75}, "added_cations_1e14_per_cm2": {"Te": 1.81, "U": 5.44}, "method": "Learned potentials made this structure. NEP89 quenched the two films, and PET-MAD relaxed them, and then, with every mass set to 25 u, melted the middle of the stack at 5000 K, held it at 3200 K for 4.5 ps, cooled it to 1400 K in 9 ps and then to 100 K, and relaxed it. r²SCAN at 500 eV (PAW, Γ point, dipole correction) then relaxed it for up to 12 steps, towards 0.12 eV/Å. Atoms tagged 0 stayed where the potentials put them, and those tagged 2 moved as one body. The undoped stacks' and crystalline oxides' values were calculated beforehand in the DFT code, with the same PAW files. A threshold shift is the vacuum step of a blank, which is the same stack with a layer of HfO₂, less this stack's.", "check_against_measurements": "This method missed its check: for six elements, differences between mean shifts were 0.32 V off, where 0.25 was allowed and predicting no change gives 0.44. That supports a large change's direction, and not its size. The other quantities are unchecked. No measured shift was compared for Te. No measured shift was compared for U.", "limits": "There is no silicon channel, gate metal or fixed charge, and the layer was put at the interface by hand. The potentials have no explicit long-range electrostatics. PET-MAD's energies favour large dipoles more than r²SCAN's do, so it probably exaggerates differences between layers. The slab's free faces can set its gap. The melt's height is fixed by an assumed volume for each oxide, which the added thickness mostly repeats.", "note": "This is one small glass. Its step scatters from glass to glass by 0.6 to 1.2 V, depending on the layer, so only the mean of many is a prediction. A state's shares are as the DFT code divides it among the atoms, and another division would give other shares.", "zero_of_the_shifts": "The blank only adds HfO₂ to HfO₂, which should shift nothing, yet its vacuum step lies 0.26 ± 0.05 V from that of the stack with no layer, for an unknown cause. So the zero of these shifts is unsure by about that much, and those from the blank were mostly more negative than the measured ones.", "threshold_shift_of_all_cells_V": {"mean": -0.305, "standard_error": 0.071, "cells": 121, "mean_from_the_stack_with_no_layer": -0.029}, "r2SCAN": {"vacuum_step_hafnia_less_silica_eV": -1.695, "slab_gap_eV": 1.753, "highest_filled_state_shares": {"Si": 0.0, "O": 0.88, "Hf": 0.03, "Te": 0.02, "U": 0.07}, "lowest_empty_state_shares": {"Si": 0.0, "O": 0.1, "Hf": 0.0, "Te": 0.0, "U": 0.9}, "threshold_shift_V": 0.843, "largest_force_left_eV_per_angstrom": 0.518, "dopants": {"Te": {"effective_coordination_number": 3.09, "oxygen_bond_angstrom": 1.895, "share_of_its_oxygens_on_Si": 0.0, "share_of_its_oxygens_on_Hf": 0.83}, "U": {"effective_coordination_number": 4.07, "oxygen_bond_angstrom": 1.989, "share_of_its_oxygens_on_Si": 0.23, "share_of_its_oxygens_on_Hf": 0.42}}, "Si_O_Si_bridges": 45, "oxygens_on_one_Si": 6, "O_O_bonds": 0}, "structure_from_the_learned_potentials": {"cell_angstrom": [10.5, 10.5, 30.0], "elements": "Si O Si O O O O O O Si O O O O Si Si O Si O Si O O O O Si O Si Si O O Si O O Si Si Si O O O Si O Si O O O Si Si Si Si O O O O O O O O O O O Si Si O O Si O O Si O O O O O O O Hf Hf O O Hf O O O Hf O O Hf O Hf O O Hf O Hf O O Hf Hf O O Hf O O Hf O O O O Hf Hf Hf O O O O O Hf O Hf O O O O O O O O Hf Hf O O O Hf Hf Hf O O O O O O Hf Hf O Te O O O O O U O U O O O O U O O O O O Te U O O O U O O O O U", "tags": "000101000011010100011110011110011111011001010010000110010001110111100011112121111121212121212111112212112121222211122122222112111221221212221222111111111111111111111111111111", "positions_angstrom": [[9.522, 5.212, 6.227], [1.116, 10.161, 7.437], [8.882, 2.516, 6.22], [1.646, 10.046, 11.518], [2.77, 6.05, 5.394], [6.744, 0.695, 13.005], [8.828, 3.955, 5.443], [6.67, 3.954, 8.793], [2.35, 8.626, 5.512], [1.227, 9.735, 5.848], [0.483, 7.89, 12.532], [7.835, 6.458, 11.596], [7.623, 1.512, 5.953], [4.508, 8.36, 9.791], [9.323, 7.994, 6.166], [3.375, 4.432, 8.971], [2.025, 3.406, 5.132], [4.542, 7.228, 8.677], [2.175, 1.933, 7.183], [2.88, 0.39, 10.878], [8.179, 0.54, 10.728], [0.812, 1.816, 9.361], [2.714, 1.953, 11.266], [5.944, 7.46, 7.859], [6.15, 8.318, 6.479], [4.258, 10.263, 11.496], [0.273, 6.451, 13.331], [10.398, 8.005, 9.203], [2.86, 0.284, 9.256], [8.635, 5.38, 7.594], [1.447, 2.0, 5.725], [7.394, 8.677, 10.006], [6.044, 2.253, 10.818], [7.314, 7.99, 11.509], [9.166, 5.717, 10.958], [1.465, 2.775, 10.529], [1.71, 0.561, 5.004], [4.25, 3.113, 9.172], [5.779, 8.061, 12.045], [3.375, 7.465, 5.963], [9.518, 6.581, 5.384], [8.124, 0.126, 12.31], [7.717, 8.217, 6.059], [4.229, 5.773, 9.34], [3.365, 7.484, 7.588], [2.111, 4.739, 6.108], [1.598, 8.412, 11.493], [8.258, 4.146, 8.57], [6.875, 0.624, 7.119], [3.033, 4.495, 7.404], [9.944, 7.774, 7.673], [8.159, 9.014, 12.458], [0.311, 2.837, 11.616], [5.924, 9.937, 6.571], [8.842, 2.826, 7.818], [9.854, 9.473, 9.603], [4.935, 7.755, 5.507], [0.576, 4.932, 6.606], [10.242, 9.147, 5.478], [1.368, 7.965, 9.918], [8.319, 9.951, 9.522], [5.788, 2.666, 9.279], [5.98, 1.523, 8.111], [9.64, 6.807, 9.906], [4.44, 8.621, 11.371], [8.863, 4.392, 10.069], [8.58, 9.317, 17.621], [1.67, 0.915, 8.335], [10.326, 1.927, 5.848], [8.086, 10.448, 7.964], [2.046, 4.165, 9.901], [3.093, 7.927, 11.937], [4.734, 3.854, 12.637], [2.162, 8.657, 18.702], [1.429, 4.681, 24.991], [5.072, 10.326, 19.64], [8.434, 6.126, 23.461], [1.137, 0.737, 17.597], [6.936, 4.044, 19.603], [10.32, 7.744, 20.876], [9.57, 3.396, 15.716], [8.433, 6.774, 21.243], [6.677, 2.29, 22.985], [1.236, 0.007, 19.636], [1.422, 2.237, 24.928], [4.655, 3.59, 20.676], [3.178, 3.533, 24.567], [1.65, 3.748, 21.71], [6.679, 3.54, 24.571], [1.398, 1.121, 21.372], [4.932, 9.931, 24.988], [3.105, 2.326, 20.85], [10.176, 7.533, 22.97], [3.05, 7.518, 20.766], [9.589, 6.253, 14.412], [9.895, 9.499, 19.936], [8.379, 0.268, 19.19], [8.275, 5.382, 18.724], [6.682, 10.26, 23.174], [8.435, 9.938, 24.985], [5.043, 5.093, 19.384], [3.182, 5.004, 23.176], [6.976, 9.385, 19.95], [6.67, 2.504, 20.894], [10.178, 10.259, 23.164], [4.832, 9.099, 18.017], [3.177, 2.283, 22.98], [8.454, 6.522, 16.918], [4.932, 0.874, 23.465], [10.182, 8.786, 24.554], [1.43, 0.871, 23.453], [10.171, 2.287, 22.974], [8.078, 1.071, 21.161], [1.006, 5.814, 16.746], [4.402, 1.452, 16.943], [8.43, 2.245, 24.937], [4.932, 6.122, 23.464], [1.148, 3.744, 14.048], [3.183, 8.785, 24.558], [6.692, 7.538, 22.979], [3.185, 7.531, 22.975], [3.184, 10.256, 23.167], [4.926, 4.683, 24.996], [1.338, 6.401, 21.257], [4.941, 6.306, 21.33], [1.431, 7.49, 24.923], [5.018, 1.141, 21.343], [10.401, 2.438, 17.641], [6.352, 2.692, 17.229], [8.442, 7.494, 24.936], [6.681, 5.01, 23.182], [4.663, 8.792, 20.862], [8.43, 0.878, 23.459], [1.431, 6.117, 23.457], [6.533, 7.652, 20.857], [4.925, 2.24, 24.941], [1.683, 3.09, 16.632], [4.937, 7.49, 24.934], [8.431, 4.688, 24.992], [10.181, 5.004, 23.171], [8.716, 3.622, 21.244], [6.687, 8.788, 24.564], [10.177, 3.534, 24.563], [1.433, 9.931, 24.978], [9.712, 7.888, 17.241], [3.712, 4.216, 15.06], [8.598, 3.484, 13.321], [6.744, 5.666, 14.512], [9.343, 0.765, 13.169], [2.927, 9.548, 16.077], [2.782, 1.206, 15.988], [6.384, 1.366, 19.064], [8.117, 4.676, 15.081], [8.454, 1.68, 17.585], [4.14, 1.447, 14.21], [3.581, 6.488, 19.075], [1.315, 1.086, 14.74], [10.364, 2.471, 13.62], [1.573, 8.928, 21.028], [10.098, 1.458, 19.485], [10.309, 5.469, 12.076], [7.532, 4.337, 17.19], [4.911, 4.0, 17.758], [3.37, 8.173, 17.323], [5.489, 2.273, 12.957], [9.861, 4.074, 18.796], [1.702, 6.224, 14.075], [9.821, 6.97, 18.982], [2.275, 4.994, 15.744], [6.569, 2.868, 15.26], [1.638, 2.911, 19.472], [3.226, 0.683, 19.552], [6.566, 6.528, 19.183], [0.04, 3.256, 20.836]]}, "structure_after_r2SCAN": {"cell_angstrom": [10.5, 10.5, 30.0], "elements": "Si O Si O O O O O O Si O O O O Si Si O Si O Si O O O O Si O Si Si O O Si O O Si Si Si O O O Si O Si O O O Si Si Si Si O O O O O O O O O O O Si Si O O Si O O Si O O O O O O O Hf Hf O O Hf O O O Hf O O Hf O Hf O O Hf O Hf O O Hf Hf O O Hf O O Hf O O O O Hf Hf Hf O O O O O Hf O Hf O O O O O O O O Hf Hf O O O Hf Hf Hf O O O O O O Hf Hf O Te O O O O O U O U O O O O U O O O O O Te U O O O U O O O O U", "tags": "000101000011010100011110011110011111011001010010000110010001110111100011112121111121212121212111112212112121222211122122222112111221221212221222111111111111111111111111111111", "positions_angstrom": [[9.522, 5.212, 6.227], [1.116, 10.161, 7.437], [8.882, 2.516, 6.22], [1.641, 10.102, 11.48], [2.77, 6.05, 5.394], [6.801, 0.832, 13.047], [8.828, 3.955, 5.443], [6.67, 3.954, 8.793], [2.35, 8.626, 5.512], [1.227, 9.735, 5.848], [0.432, 7.975, 12.434], [7.77, 6.508, 11.549], [7.623, 1.512, 5.953], [4.5, 8.365, 9.782], [9.323, 7.994, 6.166], [3.366, 4.446, 8.966], [2.025, 3.406, 5.132], [4.542, 7.228, 8.677], [2.175, 1.933, 7.183], [2.888, 0.456, 10.877], [8.129, 0.571, 10.693], [0.783, 1.821, 9.342], [2.666, 2.014, 11.236], [5.944, 7.46, 7.859], [6.15, 8.318, 6.479], [4.253, 10.293, 11.461], [0.188, 6.602, 13.299], [10.402, 8.036, 9.19], [2.873, 0.328, 9.253], [8.635, 5.38, 7.594], [1.447, 2.0, 5.725], [7.372, 8.701, 9.991], [6.044, 2.288, 10.794], [7.263, 8.047, 11.497], [9.105, 5.774, 10.928], [1.433, 2.808, 10.485], [1.71, 0.561, 5.004], [4.237, 3.124, 9.17], [5.742, 8.112, 12.044], [3.375, 7.465, 5.963], [9.518, 6.581, 5.384], [8.093, 0.185, 12.274], [7.717, 8.217, 6.059], [4.232, 5.776, 9.345], [3.365, 7.484, 7.588], [2.111, 4.739, 6.108], [1.592, 8.479, 11.441], [8.258, 4.146, 8.57], [6.875, 0.624, 7.119], [3.033, 4.495, 7.404], [9.944, 7.774, 7.673], [8.109, 9.076, 12.451], [0.267, 2.954, 11.566], [5.924, 9.937, 6.571], [8.842, 2.826, 7.818], [9.843, 9.492, 9.614], [4.935, 7.755, 5.507], [0.576, 4.932, 6.606], [10.242, 9.147, 5.478], [1.381, 8.008, 9.874], [8.309, 9.962, 9.511], [5.771, 2.679, 9.248], [5.98, 1.523, 8.111], [9.65, 6.841, 9.906], [4.409, 8.664, 11.351], [8.837, 4.426, 10.071], [7.824, 9.805, 17.318], [1.67, 0.915, 8.335], [10.326, 1.927, 5.848], [8.086, 10.448, 7.964], [2.015, 4.2, 9.867], [3.064, 7.968, 11.926], [5.041, 4.146, 12.564], [1.427, 9.175, 18.353], [0.643, 5.25, 24.654], [4.325, 10.861, 19.34], [7.648, 6.695, 23.124], [0.036, 1.032, 17.354], [6.125, 4.419, 18.973], [9.57, 8.298, 20.571], [9.168, 3.821, 15.57], [7.674, 7.33, 20.927], [5.891, 2.859, 22.648], [0.504, 0.523, 19.296], [0.636, 2.806, 24.592], [3.884, 4.13, 20.226], [2.392, 4.102, 24.231], [0.83, 4.314, 21.229], [5.893, 4.109, 24.235], [0.664, 1.673, 21.042], [4.146, 10.5, 24.651], [2.309, 2.866, 20.471], [9.39, 8.102, 22.633], [2.301, 8.081, 20.456], [9.444, 6.59, 14.34], [9.145, 10.046, 19.642], [7.655, 0.784, 18.898], [7.585, 5.936, 18.344], [5.896, 10.829, 22.838], [7.649, 10.507, 24.649], [4.293, 5.65, 18.991], [2.396, 5.573, 22.839], [6.247, 9.916, 19.666], [5.907, 3.057, 20.558], [9.393, 10.828, 22.827], [4.138, 9.584, 17.774], [2.391, 2.852, 22.643], [7.905, 7.071, 16.557], [4.146, 1.443, 23.129], [9.396, 9.356, 24.217], [0.644, 1.44, 23.116], [9.385, 2.856, 22.637], [7.329, 1.635, 20.884], [1.131, 6.016, 16.809], [4.194, 1.946, 16.616], [7.644, 2.814, 24.6], [4.146, 6.691, 23.127], [0.645, 4.087, 14.014], [2.398, 9.354, 24.221], [5.906, 8.107, 22.642], [2.4, 8.1, 22.638], [2.398, 10.825, 22.83], [4.14, 5.252, 24.659], [0.584, 6.959, 20.934], [4.184, 6.834, 20.981], [0.646, 8.059, 24.586], [4.226, 1.721, 21.01], [10.006, 2.93, 17.437], [5.948, 3.188, 17.057], [7.656, 8.063, 24.599], [5.895, 5.58, 22.845], [3.916, 9.352, 20.583], [7.644, 1.447, 23.122], [0.645, 6.686, 23.12], [5.78, 8.181, 20.535], [4.139, 2.809, 24.604], [1.36, 3.198, 16.372], [4.151, 8.06, 24.597], [7.645, 5.257, 24.656], [9.395, 5.573, 22.835], [7.771, 4.253, 20.907], [5.901, 9.357, 24.227], [9.392, 4.103, 24.227], [0.647, 10.5, 24.642], [9.067, 8.494, 16.968], [3.194, 3.912, 14.697], [8.126, 3.539, 13.13], [6.538, 6.133, 14.162], [9.347, 0.868, 13.052], [2.368, 10.123, 15.83], [2.744, 1.662, 15.377], [5.688, 1.86, 18.824], [7.848, 5.127, 14.801], [7.717, 2.247, 17.358], [4.152, 1.555, 13.89], [2.921, 7.13, 18.742], [1.301, 1.498, 14.094], [10.063, 2.719, 13.489], [0.826, 9.469, 20.697], [9.298, 2.054, 19.302], [10.168, 5.542, 12.126], [6.926, 4.938, 16.758], [4.032, 4.799, 17.21], [2.696, 8.667, 17.042], [5.831, 2.601, 12.929], [9.124, 4.648, 18.586], [1.582, 6.367, 14.092], [9.116, 7.534, 18.668], [2.243, 5.095, 15.729], [6.243, 3.28, 14.995], [0.86, 3.331, 18.999], [2.489, 1.224, 19.162], [5.873, 6.999, 18.876], [-0.864, 3.783, 20.55]]}, "run_times": ["melt and quench of 2 cells with the learned potential PET-MAD, 64 runs (174 atoms): 2,227 to 6,177 s each on 4 vCPUs (AMD EPYC, Intel Xeon).", "r²SCAN relaxation, 127 runs (174 atoms): 573 to 6,241 s each on 16 vCPUs (AMD EPYC, Intel Xeon).", "HSE06 single point, 4 runs (174 atoms): 844 to 1,177 s each on 16 vCPUs (AMD EPYC)."]}